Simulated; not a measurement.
{"formula": "LiRaBiSe3", "space_group": "P2_1/m", "property": "electric field gradients and quadrupole couplings", "method": {"name": "r²SCAN+rVV10", "program": "dft", "known_error": "In our tests on 74 crystals, 83 quadrupole couplings of various elements lay typically 10% from the measured ones, and within 25% four times in five, though small ones can be far off."}, "notes": ["The gradients are for atoms at rest. Vzz is the tensor's principal value of largest size. A coupling is the size of eQVzz/h, for the isotope's tabulated quadrupole moment Q (Stone, IAEA, INDC(NDS)-0833, 2021, and for Bi arXiv:2503.19488). A site's number counts its element's sites in the structure's order. The gradients are calculated with harder PAW data than usual, which can change the gradients at elements other than Bi by about a tenth.", "Spin–orbit coupling is left out, which can move the gradients at and beside Bi. In our tests it moved some heavy elements' by next to nothing, and Bi's in Bi₂Se₃ by over half.", "The remaining notes are on the crystal's structure and ground state.", "Nearly all the compounds of Ra from which the hull is built are copies of like elements' compounds, so a missing competing phase is likelier than usual.", "Without spin–orbit coupling, the gap in r²SCAN+rVV10 of a compound of Pb, Bi or Po can be far wider than the real one, as it is in PbTe and Bi₂Te₃.", "With spin–orbit coupling a gap in r²SCAN+rVV10 is usually too narrow, so it needn't be nearer the real one than the gap without."], "caution": "Some of these results are doubtful; see the notes after them.", "structure": {"cell": {"a": 8.962, "b": 4.34, "c": 9.427, "beta": 105.87}, "sites": [["Li", "2e", 0.0886, 0.25, 0.095], ["Ra", "2e", 0.2009, 0.25, 0.7495], ["Bi", "2e", 0.6747, 0.25, 0.6556], ["Se", "2e", 0.1088, 0.25, 0.3719], ["Se", "2e", 0.546, 0.25, 0.3294], ["Se", "2e", 0.7957, 0.25, 0.9737]], "relaxed_in": "r²SCAN+rVV10", "starting_structure": "a guess, made by putting other elements into another crystal's structure, with its cell estimated from like compounds, by learned potentials and a fit to DFT's volumes"}, "values": {"sites": {"Li": {"Vzz_1e21_V_per_m2": -0.028, "asymmetry": 0.98, "isotope": "7Li", "quadrupole_coupling_size_MHz": 0.027, "highest_NQR_line_MHz": 0.016}, "Ra": {"Vzz_1e21_V_per_m2": -10.4, "asymmetry": 0.58}, "Bi": {"Vzz_1e21_V_per_m2": -11.4, "asymmetry": 0.15, "Vzz_axis": "towards a neighbouring Se", "isotope": "209Bi", "quadrupole_coupling_size_MHz": 116, "highest_NQR_line_MHz": 19.3}, "Se1": {"Vzz_1e21_V_per_m2": -15.1, "asymmetry": 0.3}, "Se2": {"Vzz_1e21_V_per_m2": 3.2, "asymmetry": 0.68}, "Se3": {"Vzz_1e21_V_per_m2": 14.4, "asymmetry": 0.02}}}, "ground_state": {"method": "r²SCAN+rVV10", "program": "dft", "energy_above_hull_meV_per_atom": 0, "magnetic_order": "none"}, "notes_on_the_results": {"notes": ["By Löwdin's projections, Bi's p orbital along the axis of Vzz holds 0.77 electrons, and the two across it 0.74 each on average. These counts move charge from anions to cations, so they compare only between sites with like neighbours, and to about 0.03 electron. In our tests an imbalance of under 0.2 electron followed the gradient poorly.", "Where the asymmetry is near 1, Vzz's sign and axis say little."]}, "run_times": {"this_property": ["r²SCAN+rVV10 single point with electric field gradients (12 atoms, 120 k-points, 800 eV cutoff): 31 s on 16 vCPUs (Intel Xeon).", "r²SCAN+rVV10 single point (12 atoms, 120 k-points): 27 s on 16 vCPUs (Intel Xeon).", "Together these used 15 vCPU-minutes."]}}